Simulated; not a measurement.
{"formula": "BaBeBr4", "space_group": "Pnna", "property": "electric field gradients and quadrupole couplings", "method": {"name": "r²SCAN+rVV10", "program": "dft", "known_error": "In our tests on 74 crystals, 83 quadrupole couplings of various elements lay typically 10% from the measured ones, and within 25% four times in five, though small ones can be far off."}, "notes": ["The gradients are for atoms at rest. Vzz is the tensor's principal value of largest size. A coupling is the size of eQVzz/h, for the isotope's tabulated quadrupole moment Q (Stone, IAEA, INDC(NDS)-0833, 2021). A site's number counts its element's sites in the structure's order.", "The remaining notes are on the crystal's structure and ground state.", "The gap of a halide in r²SCAN+rVV10 is typically 25 to 35% too narrow, by our tests."], "values": {"sites": {"Ba": {"Vzz_1e21_V_per_m2": 3.15, "asymmetry": 0.55, "isotope": "137Ba", "quadrupole_coupling_size_MHz": 18.0, "highest_NQR_line_MHz": 9.44}, "Be": {"Vzz_1e21_V_per_m2": -0.054, "asymmetry": 0.51, "isotope": "9Be", "quadrupole_coupling_size_MHz": 0.069, "highest_NQR_line_MHz": 0.036}, "Br1": {"Vzz_1e21_V_per_m2": 18.5, "asymmetry": 0.28, "Vzz_axis": "towards a neighbouring Be", "isotope": "79Br", "quadrupole_coupling_size_MHz": 138, "highest_NQR_line_MHz": 70.1}, "Br2": {"Vzz_1e21_V_per_m2": 19.2, "asymmetry": 0.68, "Vzz_axis": "towards a neighbouring Be", "isotope": "79Br", "quadrupole_coupling_size_MHz": 143, "highest_NQR_line_MHz": 76.9}}}, "structure": {"cell": {"a": 7.345, "b": 10.034, "c": 9.858}, "sites": [["Ba", "4d", 0.1753, 0.25, 0.25], ["Be", "4c", 0.25, 0, 0.6786], ["Br", "8e", 0.0144, 0.0414, 0.8121], ["Br", "8e", 0.1757, 0.6729, 0.943]], "relaxed_in": "r²SCAN+rVV10", "starting_structure": "a guess, made by putting other elements into another crystal's structure, and relaxing or resizing it with learned potentials"}, "ground_state": {"method": "r²SCAN+rVV10", "program": "dft", "energy_above_hull_meV_per_atom": 0, "magnetic_order": "none"}, "notes_on_the_results": {"notes": ["By Löwdin's projections, Br1's p orbital along the axis of Vzz holds 1.65 electrons, and the two across it 1.85 each on average; Br2's p orbital along the axis of Vzz holds 1.65 electrons, and the two across it 1.85 each on average. These counts move charge from anions to cations, so they compare only between sites with like neighbours, and to about 0.03 electron. In our tests an imbalance of under 0.2 electron followed the gradient poorly."]}, "run_times": {"this_property": ["r²SCAN+rVV10 single point with electric field gradients (24 atoms, 54 k-points): 18 s on 16 vCPUs (Intel Xeon).", "r²SCAN+rVV10 single point (24 atoms, 54 k-points): 27 s on 16 vCPUs (Intel Xeon).", "Together these used 12 vCPU-minutes."]}}